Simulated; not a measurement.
{"formula": "FrZn3F9", "space_group": "P6/mmm", "property": "optical response and colour of a metal", "method": {"name": "r²SCAN", "program": "dft", "known_error": "In our tests on 21 metals, its reflectance near 633 nm missed the measured one by 4 percentage points in the median, but by 19 to 28 in copper, TiN and AuAl₂, and in an earlier test by 38 in VN."}, "notes": ["The spectrum is that of independent particles, without local fields or spin–orbit coupling. The free electrons' damping isn't calculated, but taken as 0.1 eV. The transitions between bands are smeared by 0.1 eV, and their lifetimes, which would smooth peaks and dips, are left out.", "A reflectance is a flat surface's at normal incidence, and the colour is that of its mirror reflection in daylight. They and ε are means over polarisations. The film is free-standing and has that mean ε, and the sunlight is AM1.5G. The sphere is far smaller than the wavelength, and a value for a range is a mean over photon energy. The dip is the lowest clear local minimum from 390 to 750 nm, and its place is only rough.", "The lowest plasmon is taken as the first energy at which ε₁ rises through zero with an ε₂ under 2, or under 5 if that zero is sharp. The strongest peak of energy loss can lie far higher.", "The remaining notes are on the crystal's structure and ground state.", "Nearly all the compounds of Fr from which the hull is built are copies of like elements' compounds, so a missing competing phase is likelier than usual."], "caution": "The crystal's structure or ground state is in some doubt; see the notes after the results.", "values": {"unscreened_plasma_energy_of_free_electrons_eV": 2.63, "least_unscreened_plasma_energy_over_polarisations_eV": 2.39, "polarisation_of_plasmon_and_onset": "along c", "lowest_plasmon_eV": 2.52, "interband_onset_eV": null, "width_of_clear_window_above_plasmon_eV": 6.39, "reflectance_percent": {"450 nm": 16, "550 nm": 35, "633 nm": 41, "650 nm": 40}, "permittivity_at_633_nm": {"ε1": -0.99, "ε2": 1.2}, "dip_in_reflectance": {"wavelength_nm": 720, "reflectance_percent": 34}, "interband_ε2": {"0.5 eV": 10, "0.75 eV": 3.0, "1 eV": 2.7, "1.25 eV": 1.3, "1.5 eV": 0.74, "2 eV": 0.99, "3 eV": 0.05, "5 eV": 0.03}, "plasmonic_quality_−ε1/ε2_at_633_nm": 0.84, "colour_CIELAB": {"L*": 66, "a*": -5, "b*": 38, "C*": 38}, "sunlight_absorbed_by_an_opaque_piece_percent": 51, "daylight_through_a_10_nm_film_percent": 92, "width_of_hyperbolic_range_eV": 0.0, "absorption_of_a_small_sphere_in_water_um2_per_um3": {"400 to 700 nm": 15, "700 to 1350 nm": 45}, "mean_interband_ε2_from_800_to_2500_nm": 2.8}, "structure": {"cell": {"a": 7.424, "c": 3.874}, "sites": [["Fr", "1a", 0, 0, 0], ["Zn", "3g", 0.5, 0, 0.5], ["F", "3f", 0.5, 0, 0], ["F", "6m", 0.2055, 0.411, 0.5]], "relaxed_in": "r²SCAN", "starting_structure": "a guess, made by putting other elements into another crystal's structure, with its cell estimated from like compounds, by learned potentials and a fit to DFT's volumes"}, "ground_state": {"method": "r²SCAN", "program": "dft", "energy_above_hull_meV_per_atom": 0, "magnetic_order": "none"}, "notes_on_the_results": {"notes": ["The free electrons' plasma energy is 2.63 eV (2.4 across c and 3.1 along c). The plasmon is given for light polarised along c, where the crystal conducts best. With the transitions between bands, the lowest plasmon lies at 2.52 eV, where that polarisation's ε₁ rises through zero and ε₂, with the free electrons' part, is 0.09. By axis, the lowest plasmons are: 2.20 eV across c and 2.52 eV along c.", "Up to 8 eV, the mean ε₂ of the transitions between bands has a local peak of 1.5 at 1.8 eV. For light polarised along c, the ε₂ of the transitions between bands is already over 1 at 0.3 eV, the lowest energy that is looked at, so no onset is given. But it falls under 1 higher up. Counting only energies below 5 eV, it stays there longest from 1.96 eV, and that stretch ends at 8.91 eV. It stays under 1 from the plasmon up to 8.91 eV, which is a clear window of 6.39 eV.", "At 633 nm, by axis, ε is −0.62 + 1.2i across c and −1.7 + 1.1i along c. Depending on the polarisation, it reflects 32% across c and 58% along c, a contrast of 26 points.", "Between 0.5 and 5 eV, a small sphere of it in water absorbs with its most prominent peak at 1.31 eV, where its cross-section for each volume is 89 μm² per μm³ and ε is −3.3 + 1.2i for the polarisation that absorbs most. The sphere's plasmon needs ε₁ near −3.5 and a small ε₂.", "From 2.20 eV to 2.52 eV, ε₁ is negative for one polarisation and positive for another, and that is the widest of several such stretches. But to count as hyperbolic it has to be larger in size than ε₂ in both, and no such range is 0.05 eV wide. Within that stretch it comes nearest at 2.32 eV, where ε is 0.30 + 0.93i across c and −0.58 + 0.13i along c.", "The remaining notes are on the crystal's structure and ground state.", "By the formula's charges, its anions' p bands have holes, which r²SCAN tends to spread too far. A real crystal would probably trap those, on single anions or between two, and so have a gap."]}, "run_times": {"this_property": ["r²SCAN single point with independent-particle optics (13 atoms, 396 k-points, 58 empty bands, k·p interpolation between the k-points): 26 min on 4 vCPUs (Intel Xeon)."]}}